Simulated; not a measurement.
{"formula": "MgRh4CuGa2", "space_group": "P4/mmm", "property": "relaxed structure and formation energy", "method": {"name": "r²SCAN", "program": "dft", "known_error": "On alloys and other crystals with few anions or none in our tests, it missed measured formation enthalpies by 0.05 eV per atom and volumes by 1.5% on average. Its competing phases and elements may have used any of our builds. Put on one zero, their energies agreed within 0.13 meV per atom in nine of ten, but about one magnetic run in fifty ended in another state."}, "notes": ["A learned potential took the relaxation's first steps, and DFT finished it. No distortion of lower symmetry was looked for, except any that an order of spins or orbitals brings, so the crystal may be unstable against one.", "The hull is built from a list of measured and predicted phases of these elements, in the same method. Most of those were relaxed by a learned potential and then loosely by DFT, which in a few left the potential's cell as it was.", "In our tests the cohesive energies of 22 transition metals missed by 0.4 eV per atom on average, and a compound carries its elements' errors in proportion.", "The states at the Fermi level are averaged over about 0.1 eV.", "A label such as Ga1 counts that element's sites, in the structure's order.", "The formation energy is relative to hcp Mg, fcc Rh, fcc Cu and α-Ga.", "Our list of phases has no other structure of this formula, so none was compared."], "values": {"formation_energy_eV_per_atom": -0.573, "energy_above_hull_meV_per_atom": 10, "cohesive_energy_eV_per_atom": 4.7, "band_gap_eV": 0.0, "states_at_fermi_level_per_eV_per_atom": 0.52, "unenhanced_sommerfeld_coefficient_mJ_per_K2_per_mol_of_atoms": 1.22, "density_g_per_cm3": 9.85, "volume_Å3_per_atom": 13.46, "magnetic_order": "none", "dimensions_of_bonding": 3, "is_polar": false, "nearest_neighbours_Å": {"Rh–Cu": 2.57, "Rh–Ga": 2.57, "Mg–Rh": 2.62}, "neighbours": {"Mg": "8 Rh at 2.62 Å and 6 Ga (2 at 2.99 and 4 at 3.00 Å)", "Rh": "2 Cu at 2.57 Å, 4 Ga (2 at 2.57 and 2 at 2.62 Å), 2 Mg at 2.62 Å and 6 Rh (1 at 2.92, 4 at 3.00 and 1 at 3.07 Å)", "Cu": "8 Rh at 2.57 Å and 6 Ga (2 at 2.99 and 4 at 3.00 Å)", "Ga1": "8 Rh at 2.57 Å, 2 Mg at 2.99 Å and 4 Cu at 3.00 Å", "Ga2": "8 Rh at 2.62 Å, 2 Cu at 2.99 Å and 4 Mg at 3.00 Å"}, "lowest_mixture_of_other_formulas": [{"formula": "MgRh3Ga2", "space_group": "P-3m1", "share_of_atoms": 0.75, "formation_energy_eV_per_atom": -0.778, "structure_is_by_analogy": true}, {"formula": "Cu", "share_of_atoms": 0.125}, {"formula": "Rh", "share_of_atoms": 0.125}], "energy_above_that_mixture_meV_per_atom": 10}, "structure": {"cell": {"a": 4.24, "c": 5.99}, "sites": [["Mg", "1a", 0, 0, 0], ["Rh", "4i", 0, 0.5, 0.2566], ["Cu", "1d", 0.5, 0.5, 0.5], ["Ga", "1b", 0, 0, 0.5], ["Ga", "1c", 0.5, 0.5, 0]], "relaxed_in": "r²SCAN", "before_relaxation": {"source": "a calculated one from the Open Quantum Materials Database", "space_group": "P4/mmm", "cell": {"a": 4.282, "c": 6.052}, "sites": [["Mg", "1a", 0, 0, 0], ["Rh", "4i", 0, 0.5, 0.2556], ["Cu", "1d", 0.5, 0.5, 0.5], ["Ga", "1b", 0, 0, 0.5], ["Ga", "1c", 0.5, 0.5, 0]]}}, "notes_on_the_results": {"notes": ["The relaxed crystal is itself among the listed phases, one from OQMD.", "No lower state came from starting with parallel or opposed spins."]}, "run_times": {"relaxation_and_ground_state": ["The learned potential PET-MAD, first guess at the structure, which DFT may not use (8 atoms): 14 s on 4 vCPUs (AMD EPYC).", "r²SCAN single point, 12 runs: from 6 s (8 atoms, 294 k-points, light settings) to 28 s (16 atoms, 144 k-points, spin-polarised, light settings) on 4 vCPUs, summing to 2.9 min.", "r²SCAN relaxation (8 atoms, 384 k-points, 5 steps): 17 s on 4 vCPUs (AMD EPYC).", "r²SCAN single point with band energies (8 atoms, 392 k-points, bands at 207 k-points): 18 s on 4 vCPUs (Intel Xeon).", "Together these used 15 vCPU-minutes."]}}